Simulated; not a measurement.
{"fragment": "CH2CH2OH", "formula": "C2H5O", "covered_by": "(Cp)*, 3 in the cell, or 1.9 a nm²", "abbreviations": {"Cp": "cyclopentadienyl, C5H5"}, "face": "Ir(111)", "about": "Part of a network of reactions for the thermal atomic layer deposition of Ir on itself. The slab was cut from the crystal at rev-vdW-DF2's lattice (a = 3.859 Å), and is 11.1 Å thick, with its lowest 67% of atoms held. In rev-vdW-DF2's tests of this slab with Cl, CO and an adatom, a finer k-mesh than the energies' moved an energy of adsorption by up to 0.02 eV (1.0%), a wider cell (where the site was the same) by 0.05 eV (2.3%), and more held layers by 0.06 eV (2.9%), where the percentages are of those energies' mean size.", "method": "Plane-wave PAW DFT in our DFT code. rev-vdW-DF2 made the structures and vibrations, from starts that learned potentials proposed, and r²SCAN+rVV10, optB88-vdW and RPBE are single points on those structures. optB88-vdW is close kin to rev-vdW-DF2, so their agreement shows little. RPBE has no dispersion, so it binds large fragments too weakly, to the slab and to each other. A star marks what is adsorbed. Energies are electronic, with no zero-point energy unless they say so. PET-MAD ran with D3 dispersion. The slab is Ir150, with its lowest 100 atoms held, in a cell of 1.61 nm² by 27.5 Å, with a dipole correction. Its k-mesh is 2×2 shifted for structures and 3×3 shifted for energies, which are extrapolated from a Gaussian smearing of 0.2 eV. Each energy had a search for lower electronic states. rev-vdW-DF2's also tested for a magnet, and the other methods have spin only where it found one. In a bond or a structure the slab's atoms are marked (s) and the layer's (l), and z is from the slab's highest atom under the layer alone. Atoms count as bonded within 1.22 times the sum of their covalent radii plus 0.1 Å, and hollows of different stacking aren't told apart. Wavenumbers are with the slab held still, so by the reduced mass the stretch of a bond to one of its atoms is too low, by up to about half where that atom is much the lighter. The layer is held still too, so the stretch of a heavy atom's bond to one of its light atoms can be several times too low. The layer's copies are spectators, and whatever the equation names is added to them. Every structure has that same count, which stay whole on the slab but are arranged anew, and its energy is taken against the layer alone, as its own search arranged it, which needn't be the lowest way. What is added can squeeze the spectators into the rest of a small cell, which can cost more than on a wide face at this coverage. Only a metal atom that is added, bare or in a complex, may bond to spectators, and not if one of its ligands is their like. Any other bond to one counts as another species, and so as another step. Whether such a layer would form, or last at a process's temperature, isn't tested here.", "the_layer_alone_in_rev-vdW-DF2": {"copies_by_their_bonds": {"C to 1 Ir (×5)": 3}}, "known_errors": ["Against 9 binding energies of H, O and small molecules on Ru, Rh and Ir, derived from measurements, the mean absolute error was 0.33 eV (29% of the mean size) in rev-vdW-DF2, 0.49 (43%) in r²SCAN+rVV10, 0.33 (29%) in optB88-vdW and 0.29 (25%) in RPBE. In rev-vdW-DF2, all of them were too strong. RPBE's error is mostly that of NH₃ and two alkanes, which it binds too weakly or not at all. In rev-vdW-DF2, 7 differences between them of over 0.2 eV (0.61 on average) were 25% off, and 100% had the right sign. So rev-vdW-DF2 missed our pass mark (0.2 eV and 25%, with differences under 50% off and 85% right in sign). Trends between faces are barely tested. No measured case had a halogen, a precursor or a large ligand, or was on Mo or a compound.", "That check is of clean faces. Among spectators only two values were checked, water's binding among O on Ru and CO's barrier to burning among O on Rh (with 0.44 of a layer, against the measured 0.5), and the mean absolute error was 0.18 eV (20% of the mean size) in rev-vdW-DF2, 0.33 (37%) in r²SCAN+rVV10, 0.18 (21%) in optB88-vdW and 0.27 (30%) in RPBE. These are too few for a pass.", "A lower arrangement may exist. A fragment that is no step's reactant has seldom had such a start.", "Of 161 random states and tops on covered faces, a search twice as long from another seed found one lower by over 0.1 eV for 29 (18%), by 1.12 eV at most, and only a higher one for 25. It found one for 1 of the 2 that had none.", "In 14 random cases with no spin in the narrower cells, VASP's r²SCAN+rVV10 gave the saddles' heights over their two ends within 0.008 eV of this program's on average (1.0% of their mean size), and 0.04 eV at worst."], "search": "The learned potential PET-MAD relaxed 73 starts, and then 32 changes to the lowest. Some were set aside, as it bonded to a spectator (7 starts); it broke up (3 starts); a spectator broke up (1 start). Another learned potential relaxed the lowest again. DFT relaxed 4 of the proposed structures.", "reaction": "2 CH4(g) + H2O(g) → CH2CH2OH* + 2.5 H2(g)", "its_energy_eV": {"covered": {"rev-vdW-DF2": 1.36, "r²SCAN+rVV10": 1.34, "optB88-vdW": 1.31, "RPBE": 2.81, "range": "1.50 eV, 88% of their mean size (0.05 eV without RPBE)", "signs": "agree"}, "clean": {"rev-vdW-DF2": 1.15, "r²SCAN+rVV10": 1.1, "optB88-vdW": 1.13, "RPBE": 2.41}}, "rise_from_the_clean_face_eV": {"rev-vdW-DF2": 0.21, "r²SCAN+rVV10": 0.24, "optB88-vdW": 0.18, "RPBE": 0.4, "range": "0.22 eV, 85% of their mean size (0.06 eV without RPBE)", "signs": "agree"}, "in_rev-vdW-DF2": {"bonded": "C to 1 Ir; O to 1 Ir", "bonded_on_the_clean_face": "C to 1 Ir; O to 1 Ir", "bonds_to_the_slab_Å": {"C1–Ir(s)": [2.12], "O7–Ir(s)": [2.3]}, "own_bonds_Å": {"C1–H2": 1.1, "C1–H3": 1.1, "C1–C4": 1.51, "C4–H5": 1.11, "C4–H6": 1.1, "C4–O7": 1.46, "O7–H8": 0.98}, "bader_charge_e": -0.15, "bader_charges_e": {"C1": -0.11, "H2": -0.01, "H3": -0.01, "C4": 0.43, "H5": 0.01, "H6": 0.01, "O7": -1.02, "H8": 0.55}, "work_function_eV": {"the_layer_alone": 4.04, "with_it": 3.85}, "wavenumbers_cm-1": "99 130 141 222 256 413 493 593 701 845 907 1003 1058 1093 1217 1275 1338 1393 1409 2889 2909 2941 2959 3444", "to_the_nearest_spectators_Å": ["H6–H(l) 2.21", "H6–H(l) 2.45", "H3–H(l) 2.89"], "structure_Å": "C1 0.00 0.00 2.05; H2 -0.82 0.63 2.43; H3 -0.20 -1.03 2.38; C4 1.29 0.50 2.66; H5 1.32 0.33 3.76; H6 1.42 1.58 2.46; O7 2.49 -0.12 2.12; H8 2.38 -1.09 2.12; Ir(s) -0.07 0.05 -0.07; Ir(s) 2.67 0.05 -0.17; H(l) 2.95 3.17 2.49; H(l) -0.11 3.49 2.49; H(l) -3.03 -1.63 2.48"}, "notes": ["Some of the clean face's values are from a cell of another width."], "run_times": ["a search for a fragment's layers with the learned potential PET-MAD (230 atoms): 4,885 s on 16 vCPUs (AMD EPYC).", "anneals by molecular dynamics, and relaxations with a learned potential, and not DFT (180 atoms): 146 s on one shared H100.", "relaxations with a learned potential, and not DFT, 2 runs (180 to 188 atoms): 1 s each on one shared H100.", "rev-vdW-DF2 relaxation of a slab in our DFT code, 8 runs (180 to 188 atoms): 257 to 721 s each on 16 vCPUs (AMD EPYC, Intel Xeon).", "a run of our DFT code that needed more memory, 3 runs (180 to 188 atoms): 338 to 474 s each on 16 vCPUs (AMD EPYC, Intel Xeon).", "rev-vdW-DF2 single point on a slab in our DFT code, with a search for lower electronic states, 3 runs (180 to 188 atoms): 884 to 1,974 s each on 32 vCPUs (AMD EPYC, Intel Xeon).", "a search for a fragment's poses with the learned potential PET-MAD (158 atoms): 1,138 s on 16 vCPUs (Intel Xeon).", "a search for a fragment's poses among spectators with the learned potential PET-MAD (188 atoms): 595 s on 16 vCPUs (AMD EPYC).", "r²SCAN+rVV10 single point on a slab in our DFT code, with a search for lower electronic states, 2 runs (180 to 188 atoms): 1,218 to 2,049 s each on 16 vCPUs (Intel Xeon).", "optB88-vdW single point on a slab in our DFT code, with a search for lower electronic states, 2 runs (180 to 188 atoms): 309 to 444 s each on 16 vCPUs (Intel Xeon).", "RPBE single point on a slab in our DFT code, with a search for lower electronic states, 2 runs (180 to 188 atoms): 190 to 559 s each on 16 vCPUs (AMD EPYC, Intel Xeon).", "rev-vdW-DF2 single point on a slab in our DFT code, with a search for lower electronic states (180 atoms): 213 s on 16 vCPUs (Intel Xeon).", "rev-vdW-DF2 force constants of an adsorbate by finite differences in our DFT code, 2 runs (188 atoms): 1,143 to 1,234 s each on 16 vCPUs (AMD EPYC)."]}